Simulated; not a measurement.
{"formula": "NpAm2O6", "space_group": "P-3m1", "property": "plasma frequency and Fermi velocity", "method": {"name": "r²SCAN+U (U = 1 eV on Np)", "program": "The DFT code and BoltzTraP2 26.3.1", "known_error": "In our tests on 28 metals, its plasma frequencies missed the measured ones by 13% in the median and were mostly too high, most of all in the magnets Fe and FeSn, at 1.7 and 2.6 times the measured."}, "notes": ["BoltzTraP2 interpolated the bands from 449 irreducible k-points. The sums over the Fermi surface are at 300 K, without spin–orbit coupling. The plasma frequency is Drude's, unscreened. All electrons are taken to have one mean free path λ, which isn't calculated. Correlations that make electrons heavier are left out.", "In reality an actinide's 5f bands are much changed by spin–orbit coupling and by correlation, which are left out, so these figures are only a rough guide wherever those bands reach the Fermi level.", "These figures depend on the U, and this method can leave a real Mott insulator metallic.", "These are the figures of the magnetic order that is given, and can change much with that order.", "The remaining notes are on the crystal's structure and ground state.", "Nearly all the compounds of Am from which the hull is built are copies of like elements' compounds, so a missing competing phase is likelier than usual.", "A partly filled 5f shell has several states in r²SCAN, and a calculation can end in one that is up to 0.1 eV per atom above the lowest, with another gap and another ranking of the magnetic orders. In our tests against measurement, r²SCAN bound trivalent americium too weakly, by about 0.8 eV for each Am atom, and tetravalent by 0.4. So it can make americium divalent where it really isn't.", "The ground state's moments on neptunium and americium are the spins alone, without the orbital moments that spin–orbit coupling brings. The real moments on neptunium and americium, and their order, may be quite different, or they may vanish.", "r²SCAN+U can choose the wrong magnetic order, or give one to a crystal that really has none."], "caution": "The crystal's structure or ground state is in some doubt; see the notes after the results.", "structure": {"cell": {"a": 3.815, "c": 9.355}, "sites": [["Np", "1a", 0, 0, 0], ["Am", "2d", "1/3", "2/3", 0.3343], ["O", "2c", 0, 0, 0.2478], ["O", "2d", "1/3", "2/3", 0.08], ["O", "2d", "1/3", "2/3", 0.5829]], "relaxed_in": "r²SCAN+U (U = 1 eV on Np)", "starting_structure": "a guess, made by putting other elements into another crystal's structure, with its cell estimated from like compounds, by learned potentials and a fit to DFT's volumes"}, "values": {"plasma_frequency_eV": 1.98, "rms_fermi_velocity_1e5_m_per_s": 1.87, "resistivity_times_mean_free_path_1e-16_ohm_m2": 24.0, "lowest_plasma_frequency_eV": 1.45, "highest_plasma_frequency_eV": 2.19, "resistivity_times_mean_free_path_along_best_axis_1e-16_ohm_m2": 20.2, "resistivity_times_mean_free_path_along_worst_axis_1e-16_ohm_m2": 39.1, "spin_polarisation_of_current_percent": 100}, "ground_state": {"method": "r²SCAN+U", "program": "dft", "energy_above_hull_meV_per_atom": 7, "magnetic_order": "ferromagnetic"}, "notes_on_the_results": {"notes": ["The plasma frequency is 2.19 eV in the ab plane and 1.45 along c, with a root mean square of 1.98.", "The resistivity times λ is 20.2 × 10⁻¹⁶ Ω m² in the ab plane and 39.1 along c, with a harmonic mean of 24.0.", "The mean plasma frequency is 1.98 eV for the majority spin and 0.00 eV for the minority spin, which add in squares. In these sums the two spins have 0.56 and 0.00 states per eV and atom. With one relaxation time, the current's spin polarisation is 100%, in favour of the majority spin.", "The remaining notes are on the crystal's structure and ground state.", "r²SCAN puts the filled 5f levels of americium too high and the empty ones too low, which can close a gap, and then makes its magnetic order unreliable. Such salts are usually insulators, so the real crystal may well have a gap."]}, "run_times": {"this_property": ["r²SCAN+U single point with band energies, 5 runs (9 atoms, 882 k-points, spin-polarised): from 31 s (bands at 69 k-points) to 63 s (bands at 449 k-points) on 16 vCPUs (AMD EPYC), summing to 3.7 min.", "BoltzTraP2, band interpolation and Boltzmann transport, 3 runs (9 atoms, 6 bands): from 4 s (204 irreducible k-points) to 6 s (449 irreducible k-points) on 4 vCPUs (AMD EPYC), summing to 15 s.", "Together these used 60 vCPU-minutes."]}}